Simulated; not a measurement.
{"material": "Er₅Ga₃ on BeTe(001)", "family": "metallic compounds on III–V and II–VI semiconductors", "design": {"semiconductor": "BeTe", "face": "(001)", "contact": "Er5Ga3"}, "name": "Er₅Ga₃ on BeTe(001)", "semiconductor": "BeTe", "semiconductor_face": "(001)", "contact": "Er5Ga3", "contact_structure": "relaxed from COD 1525047", "contact_space_group": "P6_3/mcm", "spin": "none, so any magnetic order is left out", "terminating_element": null, "segregated_element": null, "method": "Periodic cells of alternating semiconductor and contact, each with two interfaces and its own orientation of the contact, which takes the strain. The learned potential PET-MAD chose each cell's endings and arrangement. Our DFT code then relaxed all but the semiconductor's middle in r²SCAN (PAW, 480 eV). A barrier joins r²SCAN's Fermi level to the bulk's HSE06 band edges through the electrostatic potential in that middle, with spin–orbit coupling in the valence edge. It and the interface energy are means of the cell's two interfaces. The interface energy is against the bulk semiconductor and the strained contact, whose strain energy is the learned potential's, at the chemical potentials given, which are in the middle of any range that is left free, and against the pure element for any added atoms. That with no reservoir has each cell at the potentials that favour it least, of those that the two crystals allow. A relaxation has settled once its forces are under 0.12 eV/Å and the next step promises under 0.03 eV, or once they are under 0.35 eV/Å and two steps have gained under 0.03 eV.", "check_against_measurements": {"summary": "This method failed its comparison with measurements on such contacts. Against 47 published barriers of cleanly laid contacts on III–V crystals, nearly all pure metals and two on an antimony-covered face, it was 0.30 eV off (root mean square), and 0.19 eV too low on average. The difference between two contacts on one crystal was 0.22 eV off, which is worse than the 0.17 eV of predicting none, though the difference between two semiconductors under one metal did beat that. These compounds, the ordered alloys and interface energies are unchecked. So these values are this method's, and aren't known to be a real contact's.", "properties": {}}, "known_limit": "Where our DFT code holds a lanthanide's 4f shell in the core, it uses pslibrary's PAW files with an added f projector. That projector was set by agreement with VASP, so a repeat in VASP isn't wholly independent.", "notes": ["the 4f electrons of Er are held in the core, as for a trivalent atom", "every interface is clean and at 0 K; the search lets the outer 3 to 4 Å of each crystal mix, which for a reactive metal can take up most or all of the contact, as that may be only 11 Å thick", "the search is short and can miss the lowest arrangement, and the barriers have no image lowering or band bending", "the k-mesh is shifted to leave out the zone's centre, so states at a band's very edge aren't sampled; a negative barrier means that the Fermi level lies in the band, and its size is rough", "VASP supplied the band edges' small steps from the k-mesh to the true extrema, and the spin–orbit shift", "the learned potential was given Y in place of Er", "the comparison with measurements above has no II–VI crystal; in a separate one, electron barriers on ZnS, ZnTe and CdTe were nearly 0.4 eV too low"], "caution": "Some of these results are doubtful; see the notes after them.", "electron_barrier_eV": 0.77, "hole_barrier_eV": 1.64, "hse06_band_gap_eV": 2.41, "interface_energy_J_per_m2": -0.48, "interface_energy_with_no_reservoir_J_per_m2": -0.02, "values_are": "means over the cells", "cells_without_a_result": 0, "barrier_standard_error_eV": 0.14, "barrier_standard_error_is": "from the 0.14 eV by which such a contact's cells usually scatter", "chemical_potentials_against_the_elements_eV": {"Be": -0.47, "Te": -0.47, "Er": -0.46, "Ga": -0.77}, "cells": [{"contact_face": "(10-10)", "contact_strains_percent": [-5.6, -6.6], "area_angstrom2": 96.1, "formula": "Be48Er44Ga24Te56", "electron_barrier_eV": 0.77, "hole_barrier_eV": 1.64, "interface_energy_J_per_m2": -0.48, "k_mesh": [4, 2, 1], "largest_force_eV_per_angstrom": 0.077, "relaxation_settled": true, "thickest_mixed_layer_angstrom": 1.8, "contact_atoms": 68, "contact_atoms_over_3.6_angstrom_from_the_semiconductors": 50, "structure_from_the_learned_potential": {"lattice_angstrom": [[8.005, 0.0, 0.0], [0.0, 12.007, 0.0], [2.205, 2.155, 42.893]], "species": ["Ga", "Ga", "Ga", "Ga", "Ga", "Ga", "Er", "Ga", "Ga", "Er", "Er", "Er", "Er", "Er", "Te", "Er", "Er", "Te", "Te", "Te", "Te", "Te", "Te", "Be", "Be", "Be", "Be", "Be", "Be", "Te", "Te", "Te", "Te", "Te", "Te", "Be", "Be", "Be", "Be", "Be", "Be", "Te", "Te", "Te", "Te", "Te", "Te", "Be", "Be", "Be", "Be", "Be", "Be", "Te", "Te", "Te", "Te", "Te", "Te", "Be", "Be", "Be", "Be", "Be", "Be", "Te", "Te", "Te", "Te", "Te", "Te", "Be", "Be", "Be", "Be", "Be", "Be", "Te", "Te", "Te", "Te", "Te", "Te", "Be", "Be", "Be", "Be", "Be", "Be", "Te", "Te", "Te", "Te", "Te", "Te", "Be", "Be", "Be", "Be", "Be", "Be", "Te", "Te", "Te", "Te", "Te", "Te", "Be", "Be", "Be", "Be", "Be", "Be", "Te", "Te", "Te", "Te", "Te", "Te", "Er", "Er", "Er", "Er", "Er", "Te", "Ga", "Ga", "Er", "Er", "Er", "Ga", "Ga", "Er", "Er", "Er", "Er", "Er", "Er", "Er", "Er", "Ga", "Ga", "Ga", "Ga", "Ga", "Ga", "Ga", "Ga", "Er", "Er", "Er", "Er", "Er", "Er", "Er", "Er", "Er", "Er", "Ga", "Ga", "Ga", "Ga", "Er", "Er", "Er", "Er", "Er", "Er", "Er", "Er", "Er", "Er"], "cartesian_positions_angstrom": [[3.683, 11.513, -18.602], [6.338, 1.239, -17.109], [6.228, 7.501, -16.748], [1.39, 4.246, -16.412], [4.998, 3.051, -15.837], [6.918, 11.607, -15.103], [0.678, 9.404, -15.246], [2.588, 2.135, -15.278], [2.426, 7.077, -15.052], [-0.156, 2.314, -14.701], [7.72, 6.036, -14.665], [4.972, 8.778, -14.378], [5.974, 0.136, -12.424], [2.814, 4.352, -13.409], [5.763, 4.092, -13.589], [2.021, 0.101, -12.848], [2.025, 7.893, -12.288], [4.024, 10.028, -11.425], [8.01, 10.017, -11.505], [0.083, 5.866, -11.421], [8.085, 2.094, -11.436], [3.862, 2.106, -11.284], [4.066, 6.077, -11.203], [5.989, 2.061, -9.928], [6.107, 5.997, -9.907], [6.03, 9.975, -9.882], [1.941, 10.051, -9.866], [2.027, 5.944, -9.852], [1.96, 1.949, -9.81], [6.012, 0.012, -8.561], [6.049, 7.997, -8.522], [6.029, 4.009, -8.502], [1.979, 11.982, -8.451], [1.983, 8.015, -8.514], [1.989, 3.973, -8.447], [7.986, 11.999, -7.048], [4.017, 8.009, -7.098], [8.006, 8.027, -7.052], [4.007, 11.999, -7.07], [4.01, 3.996, -7.071], [8.005, 3.996, -7.042], [4.013, 1.993, -5.68], [4.006, 6.007, -5.69], [4.012, 9.998, -5.686], [-0.006, 1.991, -5.665], [-0.001, 6.011, -5.67], [-0.009, 10.01, -5.663], [6.004, 10.006, -4.245], [6.004, 2.001, -4.245], [6.004, 6.004, -4.245], [2.001, 10.006, -4.245], [2.001, 2.001, -4.245], [2.001, 6.004, -4.245], [6.004, 12.007, -2.83], [6.004, 4.002, -2.83], [6.004, 8.005, -2.83], [2.001, 12.007, -2.83], [2.001, 4.002, -2.83], [2.001, 8.005, -2.83], [0.0, 8.005, -1.415], [0.0, 0.0, -1.415], [0.0, 4.002, -1.415], [4.002, 8.005, -1.415], [4.002, 0.0, -1.415], [4.002, 4.002, -1.415], [0.0, 10.006, 0.0], [0.0, 2.001, 0.0], [0.0, 6.004, 0.0], [4.002, 10.006, 0.0], [4.002, 2.001, 0.0], [4.002, 6.004, 0.0], [2.001, 6.004, 1.415], [2.001, 10.006, 1.415], [2.001, 2.001, 1.415], [6.004, 6.004, 1.415], [6.004, 10.006, 1.415], [6.004, 2.001, 1.415], [2.001, 8.005, 2.83], [2.001, 12.007, 2.83], [2.001, 4.002, 2.83], [6.004, 8.005, 2.83], [6.004, 12.007, 2.83], [6.004, 4.002, 2.83], [4.002, 4.002, 4.245], [4.002, 8.005, 4.245], [4.002, 0.0, 4.245], [8.005, 4.002, 4.245], [8.005, 8.005, 4.245], [8.005, 0.0, 4.245], [3.989, 5.986, 5.673], [3.987, 10.012, 5.681], [3.994, 2.007, 5.686], [0.008, 5.996, 5.652], [0.007, 10.014, 5.674], [8.015, 1.999, 5.676], [6.015, 5.976, 7.016], [6.003, 10.044, 7.043], [1.98, 5.973, 7.068], [6.009, 1.985, 7.052], [1.996, 1.988, 7.102], [1.992, 10.042, 7.098], [5.986, 7.988, 8.39], [1.98, 7.966, 8.49], [6.061, 3.994, 8.467], [5.999, 0.019, 8.508], [1.977, 4.01, 8.563], [1.99, 0.02, 8.574], [4.039, 8.085, 9.792], [7.924, 8.194, 9.746], [4.071, 4.027, 9.81], [4.019, 0.01, 9.917], [7.965, 0.049, 9.938], [7.964, 3.873, 9.986], [7.896, 10.004, 11.277], [4.018, 9.979, 11.328], [4.186, 6.022, 11.273], [4.154, 2.104, 11.34], [7.872, 5.979, 11.569], [0.014, 1.982, 11.576], [1.97, 8.033, 12.228], [2.126, 4.157, 12.573], [5.984, 8.187, 12.979], [5.996, 4.006, 13.173], [3.568, 1.337, 14.186], [5.782, 11.096, 14.26], [3.144, 6.683, 14.636], [0.687, 9.199, 14.717], [0.147, 0.72, 14.642], [0.27, 6.335, 14.938], [3.415, 9.595, 15.059], [1.204, 3.354, 15.142], [3.832, 4.02, 15.354], [5.043, 0.321, 16.975], [5.101, 6.356, 16.777], [6.698, 3.311, 16.695], [6.716, 9.302, 16.766], [1.556, 4.854, 17.765], [1.506, 10.876, 17.491], [2.255, 1.916, 17.515], [2.248, 7.805, 17.681], [7.536, 0.784, 18.079], [7.52, 6.77, 18.221], [4.316, 3.828, 18.234], [4.238, 9.724, 18.129], [3.439, -0.023, 19.517], [3.585, 6.036, 19.627], [0.231, 2.936, 19.531], [0.334, 9.04, 19.526], [5.532, 1.805, 20.104], [5.662, 7.905, 20.213], [6.249, 4.83, 20.321], [6.189, 10.828, 20.022], [0.912, 0.316, 20.795], [1.067, 6.458, 20.941], [2.724, 3.395, 20.824], [2.822, 9.412, 20.899], [3.603, 0.271, 22.778], [3.999, 6.346, 22.699], [6.659, -0.041, 22.641], [6.946, 6.359, 22.862], [4.815, 3.173, 22.628], [5.08, 9.591, 22.867], [8.071, 3.142, 22.84], [7.965, 9.232, 22.94], [0.665, 0.275, 24.947], [1.144, 6.05, 24.798], [3.24, 2.562, 25.394], [2.949, 9.117, 24.832], [5.732, 4.676, 24.852], [5.547, 11.071, 25.462], [6.317, 1.987, 27.174], [6.246, 7.835, 25.766]]}, "structure_relaxed_in_r2scan": {"lattice_angstrom": [[8.005, 0.0, 0.0], [0.0, 12.007, 0.0], [2.201, 2.207, 42.57]], "species": ["Ga", "Ga", "Ga", "Ga", "Ga", "Ga", "Er", "Ga", "Ga", "Er", "Er", "Er", "Er", "Er", "Te", "Er", "Er", "Te", "Te", "Te", "Te", "Te", "Te", "Be", "Be", "Be", "Be", "Be", "Be", "Te", "Te", "Te", "Te", "Te", "Te", "Be", "Be", "Be", "Be", "Be", "Be", "Te", "Te", "Te", "Te", "Te", "Te", "Be", "Be", "Be", "Be", "Be", "Be", "Te", "Te", "Te", "Te", "Te", "Te", "Be", "Be", "Be", "Be", "Be", "Be", "Te", "Te", "Te", "Te", "Te", "Te", "Be", "Be", "Be", "Be", "Be", "Be", "Te", "Te", "Te", "Te", "Te", "Te", "Be", "Be", "Be", "Be", "Be", "Be", "Te", "Te", "Te", "Te", "Te", "Te", "Be", "Be", "Be", "Be", "Be", "Be", "Te", "Te", "Te", "Te", "Te", "Te", "Be", "Be", "Be", "Be", "Be", "Be", "Te", "Te", "Te", "Te", "Te", "Te", "Er", "Er", "Er", "Er", "Er", "Te", "Ga", "Ga", "Er", "Er", "Er", "Ga", "Ga", "Er", "Er", "Er", "Er", "Er", "Er", "Er", "Er", "Ga", "Ga", "Ga", "Ga", "Ga", "Ga", "Ga", "Ga", "Er", "Er", "Er", "Er", "Er", "Er", "Er", "Er", "Er", "Er", "Ga", "Ga", "Ga", "Ga", "Er", "Er", "Er", "Er", "Er", "Er", "Er", "Er", "Er", "Er"], "cartesian_positions_angstrom": [[3.705, 11.514, -18.439], [6.378, 1.284, -17.008], [6.22, 7.467, -16.734], [1.428, 4.195, -16.423], [5.028, 3.112, -15.764], [6.997, 11.614, -15.075], [0.746, 9.412, -15.214], [2.578, 2.078, -15.223], [2.467, 7.028, -15.077], [-0.15, 2.322, -14.65], [7.781, 6.076, -14.741], [5.006, 8.809, -14.44], [5.937, 0.069, -12.465], [2.91, 4.362, -13.53], [5.839, 4.207, -13.556], [2.046, 0.042, -12.933], [1.999, 7.913, -12.441], [4.004, 9.992, -11.41], [8.041, 10.009, -11.529], [0.081, 5.913, -11.406], [8.06, 2.049, -11.436], [3.864, 2.077, -11.336], [3.966, 6.066, -11.202], [5.975, 2.044, -9.969], [6.063, 6.014, -9.965], [6.006, 9.976, -9.917], [1.967, 10.052, -9.884], [1.978, 5.981, -9.847], [1.963, 1.957, -9.856], [6.002, 0.007, -8.545], [6.034, 8.003, -8.519], [6.011, 4.01, -8.526], [1.986, 11.994, -8.454], [1.975, 8.033, -8.477], [1.973, 3.979, -8.457], [7.983, 12.002, -7.066], [4.011, 8.014, -7.099], [7.997, 8.024, -7.059], [4.011, 12.002, -7.075], [4.002, 3.997, -7.095], [7.988, 3.996, -7.069], [4.01, 2.0, -5.668], [4.005, 6.006, -5.678], [4.011, 10.003, -5.667], [-0.01, 1.997, -5.658], [-0.005, 6.007, -5.661], [-0.011, 10.012, -5.65], [6.004, 10.006, -4.245], [6.004, 2.001, -4.245], [6.004, 6.004, -4.245], [2.001, 10.006, -4.245], [2.001, 2.001, -4.245], [2.001, 6.004, -4.245], [6.004, 12.007, -2.83], [6.004, 4.002, -2.83], [6.004, 8.005, -2.83], [2.001, 12.007, -2.83], [2.001, 4.002, -2.83], [2.001, 8.005, -2.83], [0.0, 8.005, -1.415], [0.0, 0.0, -1.415], [0.0, 4.002, -1.415], [4.002, 8.005, -1.415], [4.002, 0.0, -1.415], [4.002, 4.002, -1.415], [0.0, 10.006, 0.0], [0.0, 2.001, 0.0], [0.0, 6.004, 0.0], [4.002, 10.006, 0.0], [4.002, 2.001, 0.0], [4.002, 6.004, 0.0], [2.001, 6.004, 1.415], [2.001, 10.006, 1.415], [2.001, 2.001, 1.415], [6.004, 6.004, 1.415], [6.004, 10.006, 1.415], [6.004, 2.001, 1.415], [2.001, 8.005, 2.83], [2.001, 12.007, 2.83], [2.001, 4.002, 2.83], [6.004, 8.005, 2.83], [6.004, 12.007, 2.83], [6.004, 4.002, 2.83], [4.002, 4.002, 4.245], [4.002, 8.005, 4.245], [4.002, 0.0, 4.245], [8.005, 4.002, 4.245], [8.005, 8.005, 4.245], [8.005, 0.0, 4.245], [3.999, 5.988, 5.661], [3.999, 10.012, 5.683], [3.999, 2.004, 5.684], [0.008, 5.992, 5.646], [0.009, 10.015, 5.675], [8.015, 1.998, 5.677], [6.017, 5.974, 7.05], [6.013, 10.029, 7.091], [1.992, 5.969, 7.076], [6.012, 1.987, 7.092], [2.001, 1.987, 7.13], [1.999, 10.026, 7.125], [6.012, 7.969, 8.431], [1.988, 7.952, 8.482], [6.049, 3.996, 8.505], [6.013, 0.018, 8.542], [1.992, 4.009, 8.565], [1.998, 0.013, 8.588], [4.033, 8.017, 9.827], [7.964, 8.072, 9.86], [4.06, 4.03, 9.895], [4.026, -0.007, 9.979], [7.986, 0.039, 10.024], [7.984, 3.908, 10.03], [7.917, 9.953, 11.309], [4.033, 9.919, 11.307], [4.159, 6.021, 11.382], [4.126, 2.095, 11.422], [7.914, 6.005, 11.609], [0.033, 2.027, 11.589], [1.99, 8.087, 12.423], [2.14, 4.182, 12.73], [5.99, 8.203, 13.109], [6.074, 3.931, 13.357], [3.631, 1.431, 14.315], [5.73, 11.147, 14.266], [3.013, 6.644, 14.738], [0.764, 9.272, 14.773], [0.166, 0.61, 14.908], [0.184, 6.333, 15.026], [3.487, 9.531, 15.165], [1.06, 3.349, 15.175], [3.735, 4.087, 15.442], [4.988, 0.292, 17.021], [5.133, 6.405, 16.712], [6.62, 3.31, 16.744], [6.768, 9.326, 16.766], [1.516, 4.851, 17.755], [1.552, 10.858, 17.534], [2.23, 1.946, 17.533], [2.229, 7.805, 17.715], [7.536, 0.754, 17.974], [7.52, 6.764, 18.198], [4.262, 3.876, 18.198], [4.251, 9.647, 18.064], [3.444, 0.036, 19.55], [3.565, 6.052, 19.6], [0.192, 2.969, 19.519], [0.335, 9.05, 19.568], [5.57, 1.83, 20.036], [5.675, 7.895, 20.144], [6.196, 4.854, 20.26], [6.164, 10.818, 19.866], [0.892, 0.303, 20.686], [0.999, 6.443, 20.877], [2.713, 3.353, 20.722], [2.858, 9.415, 20.83], [3.601, 0.285, 22.603], [3.883, 6.263, 22.555], [6.625, -0.022, 22.484], [6.802, 6.531, 22.742], [4.819, 3.21, 22.486], [5.18, 9.579, 22.692], [8.076, 3.12, 22.646], [8.074, 9.323, 22.752], [0.71, 0.308, 24.714], [1.084, 6.142, 24.542], [3.233, 2.575, 25.18], [2.976, 9.167, 24.548], [5.782, 4.686, 24.654], [5.591, 11.106, 25.234], [6.366, 2.022, 26.925], [6.255, 7.865, 25.461]]}}], "notes_on_the_results": {"notes": ["in cell 1 the two interfaces together are rich in the semiconductor's anions, as the search could choose among a face's endings and add atoms; a real contact with fewer to draw on could have another barrier", "in its cell the two crystals have mixed, so the interface isn't abrupt: the barrier there is that of the mixed layer found, and not of the contact's own crystal and face, and the interface energy includes the heat of that reaction, as far as this thin cell and short search let it go", "the search could add or remove atoms at the chemical potentials given, as if from a reservoir, and the interface energy includes what that gained; had the two crystals been their only source, with pure elements left over, the same cells would give −0.02 J/m², or less if those elements reacted in turn", "the learned potential has this contact's own cell up to 4% from r²SCAN's, so its choice of cells, and the strain energy that the interface energy rests on, are less sure"]}, "run_times": ["structure search with the learned potential PET-MAD (172 atoms): 1,081 s on 16 vCPUs (AMD EPYC).", "r²SCAN relaxation in our DFT code (172 atoms): 540 s on 16 vCPUs (AMD EPYC).", "r²SCAN single point in our DFT code (172 atoms): 345 s on 60 vCPUs (AMD EPYC)."]}